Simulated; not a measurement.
{"series": "Capture at the levels of Os_Ga in crystalline InGaZnO₄, with Ga and Zn ordered in rows", "what_changes": "the charge", "about": "These values are gathered from the members' own records, and the series may have further members that aren't given here. A pair of members is compared in the methods that have both. The methods disagree on it if two put it in opposite orders, each by more than any stated margin, and it's otherwise too close to tell if one is within that margin. Signs are counted likewise. A percentage is null where the mean size is within the margin. Agreement between methods doesn't show that they're right.", "quantities": [{"quantity": "the level above the valence band, in eV", "methods_and_checks": ["DFT, in supercells of 120 to 224 sites, with the screened hybrid HSE06, r²SCAN with 1/ε∞ of exact exchange (DD-r²SCAN), the middle-range hybrid HISS and plain r²SCAN. Each has its own band edges and its own curves, along the line between the two charges' minima. A small v is a vacancy. HSE06's levels passed their lab check, missing 55 measured ones, mostly in Si, Ge and GaN, by 0.13 eV on average (10% of the gap), while HISS's and r²SCAN's failed it. HSE06's differences within a host missed by 0.14 eV, nearly their own mean size, its only three in oxides were about 0.4 eV too shallow, and no gate oxide or silicon nitride was checked."], "members": [{"member": "(+3/+2)", "note": "Its own record has further notes.", "HSE06": 1.07, "DD-r²SCAN": 1.58, "HISS": 1.4, "r²SCAN": 0.39}, {"member": "(+2/+1)", "note": "Its own record has further notes.", "HSE06": 1.98, "DD-r²SCAN": 2.5, "HISS": 2.36, "r²SCAN": 1.25}, {"member": "(+1/0)", "note": "Its own record has further notes. It's outside the gap in r²SCAN.", "HSE06": 2.8, "DD-r²SCAN": 3.22, "HISS": 3.23, "r²SCAN": 1.94}], "agreement": {"margin": 0.03, "all methods": {"on_each_member's_sign": {"disagree": 0}, "on_each_pair's_order": {"disagree": 0}}, "DD-r²SCAN against HSE06": {"on_each_member's_sign": {"disagree": 0}, "on_each_pair's_order": {"disagree": 0}, "mean_difference": 0.483, "mean_absolute_difference_as_percent_of_the_mean_size": 24.8, "mean_absolute_difference_in_changes_between_members_as_percent_of_their_mean_size": 5.8}, "HISS against HSE06": {"on_each_member's_sign": {"disagree": 0}, "on_each_pair's_order": {"disagree": 0}, "mean_difference": 0.38, "mean_absolute_difference_as_percent_of_the_mean_size": 19.5, "mean_absolute_difference_in_changes_between_members_as_percent_of_their_mean_size": 5.8}, "r²SCAN against HSE06": {"on_each_member's_sign": {"disagree": 0}, "on_each_pair's_order": {"disagree": 0}, "mean_difference": -0.757, "mean_absolute_difference_as_percent_of_the_mean_size": 38.8, "mean_absolute_difference_in_changes_between_members_as_percent_of_their_mean_size": 10.4}}}, {"quantity": "the mean of the two charges' relaxation energies, in eV", "methods_and_checks": ["DFT, in supercells of 120 to 224 sites, with the screened hybrid HSE06, r²SCAN with 1/ε∞ of exact exchange (DD-r²SCAN), the middle-range hybrid HISS and plain r²SCAN. Each has its own band edges and its own curves, along the line between the two charges' minima. A small v is a vacancy. These missed their lab check: 20 in HSE06, mostly in GaN, were too large by 0.17 eV on average (53% of their mean), as an offset and not a factor, though changes within a host were good to 28%."], "members": [{"member": "(+3/+2)", "note": "Its own record has further notes.", "HSE06": 0.94, "DD-r²SCAN": 0.99, "HISS": 1.03, "r²SCAN": 0.83}, {"member": "(+2/+1)", "note": "Its own record has further notes.", "HSE06": 0.92, "DD-r²SCAN": 0.98, "HISS": 1.03, "r²SCAN": 0.8}, {"member": "(+1/0)", "note": "Its own record has further notes. HSE06's and r²SCAN's rest on an extended curve.", "HSE06": 1.18, "DD-r²SCAN": 1.26, "HISS": 1.36, "r²SCAN": 0.99}], "agreement": {"margin": 0.03, "all methods": {"on_each_member's_sign": {"disagree": 0}, "on_each_pair's_order": {"disagree": 0}}, "DD-r²SCAN against HSE06": {"on_each_member's_sign": {"disagree": 0}, "on_each_pair's_order": {"disagree": 0}, "mean_difference": 0.0633, "mean_absolute_difference_as_percent_of_the_mean_size": 6.3, "mean_absolute_difference_in_changes_between_members_as_percent_of_their_mean_size": 11.5}, "HISS against HSE06": {"on_each_member's_sign": {"disagree": 0}, "on_each_pair's_order": {"disagree": 0}, "mean_difference": 0.127, "mean_absolute_difference_as_percent_of_the_mean_size": 12.5, "mean_absolute_difference_in_changes_between_members_as_percent_of_their_mean_size": 34.6}, "r²SCAN against HSE06": {"on_each_member's_sign": {"disagree": 0}, "on_each_pair's_order": {"disagree": 0}, "mean_difference": -0.14, "mean_absolute_difference_as_percent_of_the_mean_size": 13.8, "mean_absolute_difference_in_changes_between_members_as_percent_of_their_mean_size": 30.8}}}, {"quantity": "the classical barrier to capturing an electron, in eV, where the level is in the gap and the curves give one under 2.5", "methods_and_checks": ["DFT, in supercells of 120 to 224 sites, with the screened hybrid HSE06, r²SCAN with 1/ε∞ of exact exchange (DD-r²SCAN), the middle-range hybrid HISS and plain r²SCAN. Each has its own band edges and its own curves, along the line between the two charges' minima. A small v is a vacancy. These missed their lab check: half of 16 in HSE06 were 0.12 to 2.3 eV where the measured activation energy is under 0.09, so a high one doesn't show that the real capture is slow."], "members": [{"member": "(+3/+2)", "note": "Its own record has further notes. HSE06's, DD-r²SCAN's, HISS's and r²SCAN's rest on an extended curve.", "r²SCAN": 0.09}, {"member": "(+2/+1)", "note": "Its own record has further notes.", "HSE06": 0.0, "DD-r²SCAN": 0.09, "r²SCAN": 0.02}, {"member": "(+1/0)", "note": "Its own record has further notes.", "DD-r²SCAN": 0.04, "HISS": 0.06}]}, {"quantity": "the classical barrier to capturing a hole, in eV, where the level is in the gap and the curves give one under 2.5", "methods_and_checks": ["DFT, in supercells of 120 to 224 sites, with the screened hybrid HSE06, r²SCAN with 1/ε∞ of exact exchange (DD-r²SCAN), the middle-range hybrid HISS and plain r²SCAN. Each has its own band edges and its own curves, along the line between the two charges' minima. A small v is a vacancy. These missed their lab check: half of 16 in HSE06 were 0.12 to 2.3 eV where the measured activation energy is under 0.09, so a high one doesn't show that the real capture is slow."], "members": [{"member": "(+3/+2)", "note": "Its own record has further notes.", "HSE06": 0.0, "HISS": 0.04, "r²SCAN": 0.06}, {"member": "(+2/+1)", "note": "Its own record has further notes. HSE06's, DD-r²SCAN's and HISS's rest on an extended curve.", "r²SCAN": 0.07}, {"member": "(+1/0)", "note": "Its own record has further notes."}]}]}